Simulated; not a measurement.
{"formula": "ZrSnS3", "space_group": "Pnma", "property": "point defect", "of": {"defect": "In on Sn's site"}, "method": {"name": "DD-RSH-CAM supercell at one k-point, with the atoms held where r²SCAN+rVV10 left them after a search in PBEsol, and corrected for its size", "program": "VASP 6.6.1, with our DFT code for the band gap and the permittivities, and pydefect 0.10.1 for the correction", "known_error": "Seventeen donors' levels were 0.19 eV from measured ones on average, but the six deeper than 0.1 eV were 0.4 off and the worst 1.7."}, "notes": ["Charges from +1 to −1 were calculated, in a supercell of 60 atoms whose images lie 10.0 Å apart. There, at one mean-value k-point, away from Γ, VASP relaxed ten defect structures with PBEsol, and then, with r²SCAN+rVV10, the best at each charge that the defect held. A relaxation stops, often at its first step in the second functional, once it is predicted to gain under 4 meV more in the first or 8 meV in the second, and that gain is counted. One that runs out of steps may have up to 50 meV left. The size correction (after Kumagai and Oba) uses a static permittivity of 16 to 31 by axis.", "VASP then ran DD-RSH-CAM on four of the defect's structures and on the perfect cell, with the atoms held. Those are the states that were stable in r²SCAN or might become so, and the hybrid hasn't tested any other charge. The valence-band top is the perfect cell's highest level, moved by r²SCAN's step from its k-point to the true top, and the gap of 1.6 eV is DD-RSH-CAM's by our DFT code. These values leave out spin–orbit coupling, which hardly changes the ground state's gap. DD-RSH-CAM's share of exact exchange falls from 100% at short range to 12% at long range, which is the inverse of the crystal's electronic permittivity, and is half way between at 0.4 Å. Where a band edge is made of d levels whose shell isn't full, DD-RSH-CAM's gap can be far too wide: by 1 to 3 eV in the monoxides from MnO to NiO (Liu et al., 2020, J. Phys.: Condens. Matter 32, 015502). In our tests it is 0.7 eV too wide in TiO₂, whose shell is empty, and in LiCoO₂, whose cobalt has no moment, it is 6.5 eV where HSE06 gives 4.2.", "Only the nearest neighbours are listed, so longer bonds may be left out.", "The remaining notes are on the crystal's structure and ground state.", "The gap in r²SCAN+rVV10 is typically 20 to 30% too narrow, by our tests."], "caution": "Some of these results are doubtful; see the notes after them.", "values": {"host_band_gap_eV": 1.64, "stable_charges": [1, 0, -1], "transition_levels": [{"charges": "+1/0", "above_valence_band_eV": 0.77, "below_conduction_band_eV": 0.88}, {"charges": "0/-1", "above_valence_band_eV": 0.87, "below_conduction_band_eV": 0.77}]}, "structure": {"cell": {"a": 9.303, "b": 3.728, "c": 13.83}, "sites": [["Zr", "4c", 0.1622, 0.25, 0.0484], ["Sn", "4c", 0.0445, 0.25, 0.6715], ["S", "4c", 0.0113, 0.25, 0.8921], ["S", "4c", 0.1702, 0.25, 0.4928], ["S", "4c", 0.2719, 0.25, 0.2167]], "relaxed_in": "r²SCAN+rVV10", "starting_structure": "a measured one from the Crystallography Open Database"}, "ground_state": {"method": "r²SCAN+rVV10", "program": "our DFT code", "energy_above_hull_meV_per_atom": 0, "magnetic_order": "none"}, "notes_on_the_results": {"notes": ["As the Fermi level rises through the gap, the defect's charge goes from +1 to 0, then −1. (+1/0) lies 0.77 eV above the valence-band top and 0.88 eV below the conduction-band bottom. (0/−1) lies 0.87 eV above the valence-band top and 0.77 eV below the conduction-band bottom.", "Counting from the valence-band top, the study from r²SCAN+rVV10's energies, in HSE06's gap of 1.5 eV, has (+1/0) at 0.60 eV; (0/−1) at 0.75 eV. That puts (+1/0) 0.92 eV and (0/−1) 0.78 eV below HSE06's conduction-band bottom.", "At a charge of −1, it has 4 S at 2.79 to 3.01 Å, where Sn had 4 S at 2.60 to 3.07 Å. At a charge of 0, with one unpaired electron and 50% of the atoms' spin on one In, it has 4 S at 2.56 to 3.03 Å, where Sn had 4 S at 2.60 to 3.07 Å. At a charge of +1, it has 5 S at 2.51 to 2.78 Å, where Sn had 4 S at 2.60 to 3.07 Å (of which 1 S is now 4.06 Å away), and lies 1.0 Å off the site.", "The charge 0 is stable by only 0.05 eV, which is within this method's error, so it may not be stable at all."]}, "run_times": {"this_property": ["Our DFT code, r²SCAN DFPT permittivity and Born charges with their ground state (20 atoms, 60 k-points, further k-points of its own for the field's response): 95 s on 16 vCPUs (AMD EPYC).", "Our DFT code, RPA@r²SCAN dielectric matrix at one q-point with its ground state (20 atoms, 3 k-points, 2,001 empty bands, 150 eV screening cutoff): 86 s on 16 vCPUs (AMD EPYC).", "Our DFT code, DD-RSH-CAM single point (20 atoms, 32 k-points): 1.9 min on 32 vCPUs (AMD EPYC).", "Our DFT code, DD-RSH-CAM's screened stand-in single point with band energies (20 atoms, 32 k-points, bands at 3 k-points): 2.8 min on 32 vCPUs (AMD EPYC).", "Our DFT code, r²SCAN single point, 2 runs (20 atoms): 8 s (20 k-points) and 48 s (84 k-points) on 4 vCPUs.", "Our DFT code, r²SCAN single point with band energies (20 atoms, 20 k-points, bands at 93 k-points): 15 s on 16 vCPUs (AMD EPYC).", "Our DFT code, r²SCAN single point with band energies (20 atoms, 20 k-points, bands at 14 k-points): 28 s on 4 vCPUs (Intel Xeon).", "Our DFT code, HSE06 single point with band energies (20 atoms, 32 k-points, bands at 3 k-points): 2.9 min on 32 vCPUs (AMD EPYC).", "Our DFT code, r²SCAN single point with band energies (20 atoms, 48 k-points, bands at 4 k-points): 16 s on 4 vCPUs (AMD EPYC).", "Our DFT code, r²SCAN DFPT Γ-point phonons, permittivity and Born charges with their ground state (20 atoms, 60 k-points, further k-points of its own for the field's response): 2.4 min on 16 vCPUs (AMD EPYC).", "pydefect, finite-size charge corrections, 18 runs: 2 to 4 s each on 4 vCPUs (AMD EPYC), summing to 45 s.", "Its runs, timed or not, include those on the perfect crystal, and the semilocal search for the defect's structures."]}}